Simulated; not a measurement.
{"formula": "YMgAlGe2", "space_group": "P3m1", "property": "electron–phonon coupling and superconductivity", "method": {"name": "Harmonic phonons and their coupling to the electrons by linear response in r²SCAN, without spin–orbit coupling, and then the isotropic Eliashberg equations, with an assumed μ* of 0.13, the conventional value (arXiv:cond-mat/9604124), which we take at the phonons' root mean square energy", "program": "dft", "known_error": "In our tests on 39 superconductors it gave 0.3 to 5.5 times the measured transition temperature, and typically 1.3 times, on 20 its λ was typically 1.5 times the value inferred from experiment, and a few metals that hardly superconduct, or don't, got transitions of up to 12 K."}, "notes": ["The mesh of phonons stands for a supercell 13 Å wide. The electrons' smearing of 0.4 eV, with which the phonons were calculated, can hide a weak charge-density wave. For the sums over the Fermi surface, the phonons and their coupling were interpolated onto a much denser mesh.", "A transition temperature of zero means that none was found down to 0.1 K."], "caution": "Some of these results are doubtful; see the notes after them.", "structure": {"cell": {"a": 4.263, "c": 6.914}, "sites": [["Y", "1a", 0, 0, 0], ["Mg", "1b", "1/3", "2/3", 0.3571], ["Al", "1c", "2/3", "1/3", 0.6202], ["Ge", "1b", "1/3", "2/3", 0.7494], ["Ge", "1c", "2/3", "1/3", 0.2396]], "relaxed_in": "r²SCAN", "starting_structure": "a calculated one from the Materials Project"}, "values": {"electron_phonon_coupling_lambda": 0.18, "lambda_by_the_element_that_moves": {"Y": 0.04, "Mg": 0.03, "Al": 0.03, "Ge": 0.08}, "three_lowest_branches_share_of_lambda_percent": 19, "most_strongly_coupled_share_of_the_zone_that_gives_half_of_lambda_percent": 9, "superconducting_temperature_K": 0.0, "superconducting_temperature_at_other_mu_star_K": {"0.10": 0, "0.16": 0}, "superconducting_temperature_anisotropic_K": 0.0, "sommerfeld_coefficient_with_phonon_enhancement_mJ_per_K2_per_mol_of_formula_units": 2.3, "states_of_both_spins_at_fermi_level_per_eV_per_atom": 0.16, "plasma_energy_eV": 1.7, "root_mean_square_fermi_speed_1e6_m_per_s": 0.39, "coupling_weighted_logarithmic_mean_phonon_energy_meV": 19, "coupling_weighted_root_mean_square_phonon_energy_meV": 23, "lambda_times_mean_square_phonon_energy_meV2": 100, "phonon_energy_below_which_half_of_lambda_lies_meV": 19, "highest_phonon_energy_meV": 40}, "ground_state": {"method": "r²SCAN", "program": "dft", "energy_above_hull_meV_per_atom": 0, "magnetic_order": "none"}, "notes_on_the_results": {"notes": ["The density of states is averaged over much less than 0.1 eV, and a mean over that range differs from it.", "With an eighth of the points on the mesh for the Fermi surface, λ comes out 1% lower. The density of states on the mesh for the Fermi surface is 5% above the converged one, so λ is probably about as much too high. The figure that is given for the states at the Fermi level is the converged one, and not the mesh's. The phonons' own mesh wasn't refined. At q = (0.5, 0, 0) and q = (0.5, 0, 0.5) in the reciprocal axes of the cell that is given, where a distortion would double the primitive cell, the phonons are merely interpolated, so an instability there could be missed.", "The Fermi level lies on a narrow peak, where the density of states is 27% above its mean over about 0.2 eV either way. The smeared phonons don't feel that peak, and scattering would wash it out, so λ may be too high."]}, "run_times": {"this_property": ["r²SCAN single point, 2 runs (5 atoms): 7 s (108 k-points) and 21 s (972 k-points) on 4 vCPUs (Intel Xeon).", "r²SCAN relaxation (5 atoms, 450 k-points, 2 steps): 15 s on 4 vCPUs (Intel Xeon).", "r²SCAN DFPT electron–phonon coupling with its ground state, Boltzmann resistivity and Eliashberg equations (5 atoms, 486 k-points, 18-point q-mesh, 9,216-point fine k- and q-mesh): 8.0 min on 60 vCPUs (Intel Xeon).", "Together these used 8.0 vCPU-hours."]}}